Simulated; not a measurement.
{"formula": "YRu2Al2B", "space_group": "P4/mmm", "property": "Mössbauer parameters", "of": {"nucleus": "99Ru"}, "method": {"name": "r²SCAN", "program": "dft", "known_error": "In our tests its isomer shifts missed 11 measured ones by 0.06 mm/s on average, of a range of 1.9."}, "notes": ["The parameters are for atoms at rest. Velocities are for the γ ray of 89.4 keV. The coupling is eQVzz, for the excited level's tabulated quadrupole moment Q of +231 mb (Stone, IAEA, INDC(NDS)-0833, 2021).", "The isomer shift is against Ru metal, from the density at the nucleus by a straight line that is fitted to the measured shifts of 11 sites. Four of those are complex ions, which we calculated in salts of our own choice. We haven't compared this nucleus's calculated couplings with measured ones.", "Where the asymmetry is near 1, the signs and Vzz's axis say little."], "values": {"sites": {"Ru": {"isomer_shift_mm_per_s": -0.26, "quadrupole_coupling_mm_per_s": 0.44, "Vzz_1e21_V_per_m2": 5.63, "asymmetry": 0.97}}}, "structure": {"cell": {"a": 4.175, "c": 5.44}, "sites": [["Y", "1a", 0, 0, 0], ["Ru", "2e", 0, 0.5, 0.5], ["Al", "2h", 0.5, 0.5, 0.2403], ["B", "1b", 0, 0, 0.5]], "relaxed_in": "r²SCAN", "starting_structure": "a calculated one, made by putting other elements into a structure from the Materials Project or the Crystallography Open Database and relaxing it with the learned potential PET-OMat"}, "ground_state": {"method": "r²SCAN", "program": "dft", "energy_above_hull_meV_per_atom": 3, "magnetic_order": "none"}, "notes_on_the_results": {"notes": ["At Ru the asymmetry is so near 1 that the quadrupole coupling and Vzz have no sign.", "By Löwdin's projections, Ru's d orbitals hold 7.45 electrons, and dxy + dx²−y² − (dxz + dyz)/2 − dz² is −0.30, with z along the axis of Vzz. These counts move charge from anions to cations, so they compare only between sites with like neighbours, and to about 0.03 electron. A positive imbalance makes Vzz more positive, but uneven p orbitals, which aren't counted, often outweigh it."]}, "run_times": {"this_property": ["r²SCAN single point with electric field gradients (6 atoms, 4,000 k-points): 7 s on 16 vCPUs (AMD EPYC).", "r²SCAN single point with electric field gradients (6 atoms, 1,936 k-points): 13 s on 4 vCPUs (AMD EPYC).", "r²SCAN single point (6 atoms, 864 k-points): 10 s on 4 vCPUs (AMD EPYC).", "Together these used 3.4 vCPU-minutes."]}}